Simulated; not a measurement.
{"molecule": "RuF2Cl2", "what": "How dichlorodifluororuthenium ionises, takes up an electron and breaks into ions, in the gas", "formula": "Cl2F2Ru", "about": "Each species is calculated as one molecule in vacuum, in its lowest form found. Molecules are chosen to fill series, and some have never been made.", "series": ["The ions of MF2Cl2, in the gas", "The ions of RuCl2X2, in the gas", "The ions of RuFₙCl2, in the gas", "The ions of RuF₄₋ₙClₙ, in the gas", "The ions of RuF2Clₙ, in the gas", "Ions by the loss of F from MF2Cl2, in the gas", "Ions by the loss of X from RuCl2X2, in the gas", "Ions by the loss of F from RuF₄₋ₙClₙ, in the gas", "Ions by the loss of F from RuF2Clₙ, in the gas", "Ions by the loss of Cl from MF2Cl2, in the gas", "Ions by the loss of Cl from RuCl2X2, in the gas", "Ions by the loss of Cl from RuFₙCl2, in the gas", "Ions by the loss of Cl from RuF₄₋ₙClₙ, in the gas"], "method": {"program": "PySCF 2.15.1, with density fitting. Our own code converges most of its orbitals, by direct minimisation, moves the atoms, and does some of its sums in a faster order.", "structures": "Relaxed in ωB97X-D3(BJ) and def2-TZVP (def2-SVP on C and H past 12 atoms), with core potentials beyond Kr, and with diffuse s and p functions for an anion. Differences of its forces gave the harmonic vibrations. Hirshfeld's charges and spins rest on spherical, spin-restricted Hartree–Fock atoms in their ground configurations, with fractional fillings.", "search": "A neutral's shapes, conformers and spins were searched with the learned potential OrbMol-v2, and then with DFT. Each ion was relaxed in its likely spins, first in def2-SVP, from the neutral's structure, from forms that the potential proposed and, with up to 8 atoms, from stretched and bent ones. It's the lowest form that any start reached, even if its bonds changed. Other isomers weren't searched for, and may lie lower.", "energies": "Differences of single points on those structures, with all electrons and scalar relativity (X2C), in x2c-TZVPPall with diffuse s, p and d functions (on H, x2c-TZVPall with a diffuse s). Each electronic state is the lowest found in ωB97X-D3(BJ), and the other methods start from it. Open shells are unrestricted, and so is a singlet where that was found to lower it. The main method is ωB97M-V, whose VV10 term is added after convergence, and B2GP-PLYP is a double hybrid. Each species has the spin that is lowest in ωB97M-V, unless all three other functionals put another lower. PBE0, and r²SCAN more so, tend to spread a hole or an extra electron too widely, which makes such ions too stable. An anion counts only if it holds its electron, in ωB97M-V and at its own structure, since the energy of one that doesn't depends on the basis.", "CCSD(T)": "On BHandHLYP's determinant of the same state, in x2c-QZVPPall with diffuse s to f functions (on H, x2c-TZVPPall with diffuse s and p). The empty orbitals are cut to the natural ones with fillings over about 10⁻⁴, and MP2 adds the rest. The valence is correlated, with the outer core of groups 1 to 12 and the filled d shell of groups 13 and 14. It isn't extrapolated to a complete basis.", "shared_terms": "Every method's value includes the same spin–orbit shift, from two-component X2C with Boettger's screening, in a split-valence basis, with 30% exact and 70% non-collinear Slater exchange, whose spin part is scaled where a transition metal's spin would otherwise change. In tests that scaling itself lowered a state by up to 0.14 eV (2% of an ionisation energy), and which states had it isn't recorded. The shift can also miss much of a degenerate level's lowering, which matters most in small radicals of heavy metals. Adiabatic values and thresholds are for 0 K, with the same unscaled zero-point energies. Vertical ones have none. An affinity is positive where the anion lies below the neutral."}, "checks_against_measurements": ["On 24 measured vertical ionisation energies of transition metals' compounds (d⁰ and d¹⁰ halides and oxides, metallocenes and two carbonyls), ωB97M-V is off by a mean of 0.22 eV (2.3%), which passes the limit of 5% that was set beforehand, as do its trends. It had no case like this one, so this counts as unchecked.", "On 23 measured adiabatic ionisation energies of transition metals' compounds (small oxides, carbonyls, Cp compounds and three monofluorides), ωB97M-V is off by a mean of 0.22 eV (2.9%), which passes the limit of 5% that was set beforehand, as do its trends. It had no case like this one, so this counts as unchecked.", "On 36 measured adiabatic electron affinities of transition metals' compounds (mostly oxides and carbonyls, with only two halides), ωB97M-V is off by a mean of 0.20 eV (9.8%), which passes the limit of 12% that was set beforehand, as do its trends. It had no case like this one, so this counts as unchecked.", "On 14 measured vertical detachment energies (two thirds of them of metal halides' closed-shell anions), ωB97M-V is off by a mean of 0.13 eV (2.7%), but that is too few to judge. It gave no value for 1 more. Its mean signed error is -2.0%, and its largest is 0.22 eV. Its differences between related molecules are 17% off, and 5 of the 5 that are clearly not zero have the right sign. The other methods' mean errors are PBE0-D3(BJ) 11.1% on 14, r²SCAN-D4 15.0% on 14, B2GP-PLYP-D3(BJ) 5.4% on 14, CCSD(T) 1.2% on 14.", "On 16 measured thresholds of dissociative ionisation (of halomethanes, three hydrides and three carbonyls), ωB97M-V is off by a mean of 0.25 eV (2.1%), which passes the limit of 3% that was set beforehand, as do its trends. It had no case like this one, so this counts as unchecked.", "Vertical affinities and the other thresholds have no check of their own."], "check_of_the_search": "120 of these molecules, of up to 25 atoms, were drawn at random and calculated again from other starts, with twice the search. Of 63 main-group ones, 59 kept their ionisation energies and adiabatic affinity within 0.05 eV (about 0.5% of an ionisation energy), and in 1 a value changed by over 0.2 eV or only one search found the ion. Of 57 with a transition metal, 54 kept their ionisation energies and adiabatic affinity within 0.05 eV (about 0.5% of an ionisation energy), and in none a value changed by over 0.2 eV or only one search found the ion.", "check_in_a_second_code": "Psi4 1.11 repeated ωB97M-V's single points for 56 small molecules drawn at random, from its own first guess and with no search for the electronic state. Of 99 adiabatic ionisation energies and affinities, 88 agree within 0.02 eV (about 0.2% of an ionisation energy, or 1% of an affinity), and 9 differ by over 0.1 eV. In 8 of those Psi4's total energies are the higher, as they would be if it stopped in a higher state. The median difference is 0.3 meV. ", "doubts": ["Some of these results are doubtful; see the notes after them."], "ionisation": {"vertical_ionisation_energy": {"eV": {"ωB97M-V": 10.63, "PBE0-D3(BJ)": 10.31, "r²SCAN-D4": 9.88, "B2GP-PLYP-D3(BJ)": 10.3, "CCSD(T)": 10.34}, "agreement": "They agree on its sign, and span 0.75 eV (7% of ωB97M-V's).", "of_which_eV": {"spin–orbit": 0.03}}, "adiabatic_ionisation_energy": {"eV": {"ωB97M-V": 10.32, "PBE0-D3(BJ)": 10.13, "r²SCAN-D4": 9.85, "B2GP-PLYP-D3(BJ)": 9.94, "CCSD(T)": 10.19}, "agreement": "They agree on its sign, and span 0.47 eV (5% of ωB97M-V's).", "of_which_eV": {"zero-point": 0.02, "spin–orbit": 0.02}}, "the_ion's_relaxation_from_the_neutral's_structure_in_ωB97M-V_eV": -0.32, "the_orbital_that_is_emptied_in_ωB97M-V": {"percent_on": {"Ru 4d": 59, "Cl 3p": 37}, "rms_radius_Å": 1.6, "without_that_electron_it_is_a": "quartet"}}, "attachment": {"vertical_electron_affinity": {"eV": {"ωB97M-V": 3.31, "PBE0-D3(BJ)": 3.21, "r²SCAN-D4": 2.96, "B2GP-PLYP-D3(BJ)": 3.17, "CCSD(T)": 3.27}, "agreement": "They agree on its sign, and span 0.35 eV (11% of ωB97M-V's).", "of_which_eV": {"spin–orbit": -0.03}}, "adiabatic_electron_affinity": {"eV": {"ωB97M-V": 4.65, "PBE0-D3(BJ)": 4.45, "r²SCAN-D4": 4.33, "B2GP-PLYP-D3(BJ)": 4.5, "CCSD(T)": 4.67}, "agreement": "They agree on its sign, and span 0.34 eV (7% of ωB97M-V's).", "of_which_eV": {"zero-point": 0.02, "spin–orbit": -0.03}}, "anion's_vertical_detachment_energy": {"eV": {"ωB97M-V": 4.95, "PBE0-D3(BJ)": 4.55, "r²SCAN-D4": 4.26, "B2GP-PLYP-D3(BJ)": 4.65, "CCSD(T)": 4.77}, "agreement": "They agree on its sign, and span 0.69 eV (14% of ωB97M-V's).", "of_which_eV": {"spin–orbit": 0.0}}, "the_ion's_relaxation_from_the_neutral's_structure_in_ωB97M-V_eV": -1.32, "the_extra_electron's_orbital_in_the_relaxed_anion_in_ωB97M-V": {"percent_on": {"Ru 4d": 80, "Ru 5s": 12, "Cl 3p": 6}, "rms_radius_Å": 1.2, "without_that_electron_it_is_a": "quintet"}}, "breaking": {"a_threshold_is": "The least energy that an electron has to bring, for two parts at rest in their lowest forms. An ion can appear later than that, since no barrier or rate of breaking is calculated, and attachment happens only at the molecule's resonances, which aren't calculated either. A negative threshold means that the step gives out energy. To break a bond into neutrals or an ion pair, an electron usually has to excite the molecule first, which can take several eV more than the energy given. Only the breaks that are listed were calculated, and another, such as one within a ligand or the loss of H2 or HX, may need less.", "breaks": [{"parts": [{"species": "RuFCl2", "name": "dichlorofluororuthenium", "spins": {"RuFCl2": "quartet", "RuFCl2⁺": "triplet", "RuFCl2⁻": "quintet"}, "in_ωB97M-V_eV": {"adiabatic ionisation energy": 10.02, "adiabatic electron affinity": 3.58}}, {"species": "F", "name": "fluorine atom", "spins": {"F": "doublet", "F⁺": "triplet", "F⁻": "singlet"}, "in_ωB97M-V_eV": {"adiabatic ionisation energy": 17.43, "adiabatic electron affinity": 3.34}}], "thresholds": [{"bond dissociation energy at 0 K": "RuF2Cl2 → RuFCl2 + F", "eV": {"ωB97M-V": 3.08, "PBE0-D3(BJ)": 3.09, "r²SCAN-D4": 3.4, "B2GP-PLYP-D3(BJ)": 3.2, "CCSD(T)": 3.1}, "agreement": "They agree on its sign, and span 0.32 eV (10% of ωB97M-V's).", "of_which_eV": {"zero-point": -0.08, "spin–orbit": 0.0}}, {"dissociative ionisation": "e⁻ + RuF2Cl2 → RuFCl2⁺ + F + 2 e⁻", "eV": {"ωB97M-V": 13.1, "PBE0-D3(BJ)": 12.91, "r²SCAN-D4": 12.98, "B2GP-PLYP-D3(BJ)": 12.82, "CCSD(T)": 12.97}, "agreement": "They agree on its sign, and span 0.28 eV (2% of ωB97M-V's).", "of_which_eV": {"zero-point": -0.05, "spin–orbit": 0.0}, "dissociation_energy_of_RuF2Cl2⁺_into_these_in_ωB97M-V_eV": 2.78}, {"dissociative ionisation": "e⁻ + RuF2Cl2 → RuFCl2 + F⁺ + 2 e⁻", "eV": {"ωB97M-V": 20.51, "PBE0-D3(BJ)": 20.52, "r²SCAN-D4": 20.92, "B2GP-PLYP-D3(BJ)": 20.57, "CCSD(T)": 20.43}, "agreement": "They agree on its sign, and span 0.49 eV (2% of ωB97M-V's).", "of_which_eV": {"zero-point": -0.08, "spin–orbit": 0.0}, "dissociation_energy_of_RuF2Cl2⁺_into_these_in_ωB97M-V_eV": 10.19}, {"dissociative attachment": "e⁻ + RuF2Cl2 → RuFCl2⁻ + F", "eV": {"ωB97M-V": -0.5, "PBE0-D3(BJ)": -0.25, "r²SCAN-D4": 0.27, "B2GP-PLYP-D3(BJ)": -0.32, "CCSD(T)": -0.49}, "agreement": "They disagree on its sign, and span 0.77 eV (154% of ωB97M-V's).", "of_which_eV": {"zero-point": -0.11, "spin–orbit": 0.02}, "dissociation_energy_of_RuF2Cl2⁻_into_these_in_ωB97M-V_eV": 4.14}, {"dissociative attachment": "e⁻ + RuF2Cl2 → RuFCl2 + F⁻", "eV": {"ωB97M-V": -0.26, "PBE0-D3(BJ)": -0.13, "r²SCAN-D4": 0.11, "B2GP-PLYP-D3(BJ)": -0.16, "CCSD(T)": -0.24}, "agreement": "They disagree on its sign, and span 0.37 eV (142% of ωB97M-V's).", "of_which_eV": {"zero-point": -0.08, "spin–orbit": 0.01}, "dissociation_energy_of_RuF2Cl2⁻_into_these_in_ωB97M-V_eV": 4.39}, {"ion pair": "e⁻ + RuF2Cl2 → RuFCl2⁺ + F⁻ + e⁻", "eV": {"ωB97M-V": 9.76, "PBE0-D3(BJ)": 9.69, "r²SCAN-D4": 9.69, "B2GP-PLYP-D3(BJ)": 9.47, "CCSD(T)": 9.62}, "agreement": "They agree on its sign, and span 0.29 eV (3% of ωB97M-V's).", "of_which_eV": {"zero-point": -0.05, "spin–orbit": 0.0}}]}, {"parts": [{"species": "RuF2Cl", "name": "chlorodifluororuthenium", "spins": {"RuF2Cl": "quartet", "RuF2Cl⁺": "quintet", "RuF2Cl⁻": "quintet"}, "in_ωB97M-V_eV": {"adiabatic ionisation energy": 10.46, "adiabatic electron affinity": 3.19}}, {"species": "Cl", "name": "chlorine atom", "spins": {"Cl": "doublet", "Cl⁺": "triplet", "Cl⁻": "singlet"}, "in_ωB97M-V_eV": {"adiabatic ionisation energy": 12.99, "adiabatic electron affinity": 3.59}}], "thresholds": [{"bond dissociation energy at 0 K": "RuF2Cl2 → RuF2Cl + Cl", "eV": {"ωB97M-V": 2.06, "PBE0-D3(BJ)": 2.18, "r²SCAN-D4": 2.5, "B2GP-PLYP-D3(BJ)": 2.18, "CCSD(T)": 2.11}, "agreement": "They agree on its sign, and span 0.44 eV (21% of ωB97M-V's).", "of_which_eV": {"zero-point": -0.05, "spin–orbit": -0.03}}, {"dissociative ionisation": "e⁻ + RuF2Cl2 → RuF2Cl⁺ + Cl + 2 e⁻", "eV": {"ωB97M-V": 12.52, "PBE0-D3(BJ)": 12.38, "r²SCAN-D4": 12.38, "B2GP-PLYP-D3(BJ)": 12.34, "CCSD(T)": 12.38}, "agreement": "They agree on its sign, and span 0.18 eV (1% of ωB97M-V's).", "of_which_eV": {"zero-point": -0.03, "spin–orbit": -0.01}, "dissociation_energy_of_RuF2Cl2⁺_into_these_in_ωB97M-V_eV": 2.21}, {"dissociative ionisation": "e⁻ + RuF2Cl2 → RuF2Cl + Cl⁺ + 2 e⁻", "eV": {"ωB97M-V": 15.05, "PBE0-D3(BJ)": 15.15, "r²SCAN-D4": 15.53, "B2GP-PLYP-D3(BJ)": 15.07, "CCSD(T)": 15.01}, "agreement": "They agree on its sign, and span 0.52 eV (3% of ωB97M-V's).", "of_which_eV": {"zero-point": -0.05, "spin–orbit": -0.01}, "dissociation_energy_of_RuF2Cl2⁺_into_these_in_ωB97M-V_eV": 4.73}, {"dissociative attachment": "e⁻ + RuF2Cl2 → RuF2Cl⁻ + Cl", "eV": {"ωB97M-V": -1.12, "PBE0-D3(BJ)": -0.77, "r²SCAN-D4": -0.33, "B2GP-PLYP-D3(BJ)": -0.96, "CCSD(T)": -1.15}, "agreement": "They agree on its sign, and span 0.82 eV (73% of ωB97M-V's).", "of_which_eV": {"zero-point": -0.1, "spin–orbit": -0.01}, "dissociation_energy_of_RuF2Cl2⁻_into_these_in_ωB97M-V_eV": 3.52}, {"dissociative attachment": "e⁻ + RuF2Cl2 → RuF2Cl + Cl⁻", "eV": {"ωB97M-V": -1.52, "PBE0-D3(BJ)": -1.34, "r²SCAN-D4": -1.07, "B2GP-PLYP-D3(BJ)": -1.32, "CCSD(T)": -1.42}, "agreement": "They agree on its sign, and span 0.45 eV (30% of ωB97M-V's).", "of_which_eV": {"zero-point": -0.05, "spin–orbit": 0.01}, "dissociation_energy_of_RuF2Cl2⁻_into_these_in_ωB97M-V_eV": 3.12}, {"ion pair": "e⁻ + RuF2Cl2 → RuF2Cl⁺ + Cl⁻ + e⁻", "eV": {"ωB97M-V": 8.94, "PBE0-D3(BJ)": 8.86, "r²SCAN-D4": 8.81, "B2GP-PLYP-D3(BJ)": 8.84, "CCSD(T)": 8.85}, "agreement": "They agree on its sign, and span 0.13 eV (1% of ωB97M-V's).", "of_which_eV": {"zero-point": -0.03, "spin–orbit": 0.03}}]}], "notes": ["In ωB97M-V the lowest dissociative ionisation here is e⁻ + RuF2Cl2 → RuF2Cl⁺ + Cl + 2 e⁻, at 12.52 eV. It's the lowest in the other methods too.", "In ωB97M-V the lowest dissociative attachment here is e⁻ + RuF2Cl2 → RuF2Cl + Cl⁻, at -1.52 eV. It's the lowest in the other methods too."]}, "structures": [{"species": "RuF2Cl2", "spin": "triplet", "⟨S²⟩_in_ωB97M-V": 2.02, "spins_relaxed": ["singlet", "triplet", "quintet"], "electronic_energies_of_other_low_spins_over_this_one_eV": {"quintet": {"ωB97M-V": 0.04, "PBE0-D3(BJ)": -0.12, "r²SCAN-D4": -0.23, "B2GP-PLYP-D3(BJ)": -0.07}, "singlet": {"ωB97M-V": -0.01, "PBE0-D3(BJ)": 0.12, "r²SCAN-D4": 0.19, "B2GP-PLYP-D3(BJ)": 0.05}}, "starts_relaxed": {"by the learned potential": 54, "by DFT": 17}, "in_ωB97X-D3(BJ)": {"parts": [{"part": "Ru", "count": 1, "Hirshfeld_charge_e": 0.73, "Hirshfeld_spin": 1.52}, {"part": "F", "count": 2, "distances_Å": {"Ru–F": 1.836}, "Hirshfeld_charge_e": -0.25, "Hirshfeld_spin": 0.18}, {"part": "Cl", "count": 2, "distances_Å": {"Ru–Cl": 2.172}, "Hirshfeld_charge_e": -0.11, "Hirshfeld_spin": 0.06}], "angles_degrees": {"Cl–Ru–Cl": [99], "Cl–Ru–F": [98], "F–Ru–F": [156]}, "zero_point_energy_eV": 0.19, "harmonic_wavenumbers_cm⁻¹": "107 130 155 206 211 440 454 668 698", "atoms_Å": "Ru 0.000 0.000 0.000; F 0.278 1.595 0.866; F -0.533 -1.750 -0.161; Cl -1.037 0.785 -1.740; Cl 1.982 -0.212 -0.863"}}, {"species": "RuF2Cl2⁺", "spin": "doublet", "⟨S²⟩_in_ωB97M-V": 0.76, "spins_relaxed": ["doublet", "quartet"], "electronic_energies_of_other_low_spins_over_this_one_eV": {"quartet": {"ωB97M-V": 0.21, "PBE0-D3(BJ)": 0.08, "r²SCAN-D4": 0.0, "B2GP-PLYP-D3(BJ)": 0.2}}, "starts_relaxed": {"by the learned potential": 26, "by DFT": 17}, "in_ωB97X-D3(BJ)": {"parts": [{"part": "Ru", "count": 1, "Hirshfeld_charge_e": 0.93, "Hirshfeld_spin": 0.62}, {"part": "F", "count": 2, "distances_Å": {"Ru–F": 1.758}, "Hirshfeld_charge_e": -0.09, "Hirshfeld_spin": 0.07}, {"part": "Cl", "count": 2, "distances_Å": {"Ru–Cl": 2.113}, "Hirshfeld_charge_e": 0.13, "Hirshfeld_spin": 0.12}], "angles_degrees": {"Cl–Ru–Cl": [98], "Cl–Ru–F": [106, 107], "F–Ru–F": [129]}, "zero_point_energy_eV": 0.206, "harmonic_wavenumbers_cm⁻¹": "125 132 142 156 208 492 496 761 810", "atoms_Å": "Ru 0.000 0.000 0.000; F 0.087 1.319 1.160; F -0.616 -1.631 0.227; Cl -0.967 0.770 -1.714; Cl 1.936 -0.205 -0.822"}}, {"species": "RuF2Cl2⁻", "spin": "quartet", "⟨S²⟩_in_ωB97M-V": 3.76, "spins_relaxed": ["doublet", "quartet", "sextet"], "starts_relaxed": {"by the learned potential": 66, "by DFT": 28}, "in_ωB97X-D3(BJ)": {"parts": [{"part": "Ru", "count": 1, "Hirshfeld_charge_e": 0.45, "Hirshfeld_spin": 2.47}, {"part": "F", "count": 2, "distances_Å": {"Ru–F": 1.876}, "Hirshfeld_charge_e": -0.34, "Hirshfeld_spin": 0.15}, {"part": "Cl", "count": 2, "distances_Å": {"Ru–Cl": 2.297}, "Hirshfeld_charge_e": -0.38, "Hirshfeld_spin": 0.12}], "angles_degrees": {"Cl–Ru–Cl": [180], "Cl–Ru–F": [90], "F–Ru–F": [180]}, "zero_point_energy_eV": 0.169, "harmonic_wavenumbers_cm⁻¹": "43 150 186 217 240 310 366 590 628", "atoms_Å": "Ru 0.000 0.000 0.000; F 0.441 1.753 0.500; F -0.444 -1.753 -0.501; Cl -2.101 0.703 -0.608; Cl 2.102 -0.698 0.611"}}], "notes_on_the_results": {"doubts": ["CCSD(T) is unsure, since its triples move it by 0.72 eV for e⁻ + RuF2Cl2 → RuFCl2⁻ + F (and over 0.6 eV for 1 more threshold).", "The methods disagree on the spin of RuF2Cl2: the quintet is lower in PBE0-D3(BJ), r²SCAN-D4 and B2GP-PLYP-D3(BJ), by up to 0.23 eV. The relaxed RuF2Cl2 is taken as the triplet in every method.", "The singlet of RuF2Cl2 lies too close to its triplet to be sure of its spin.", "In B2GP-PLYP-D3(BJ), RuFCl2 slid away from the electronic state that it started in.", "The quintet of RuFCl2⁺ lies too close to its triplet to be sure of its spin.", "The triplet of RuF2Cl⁺ lies too close to its quintet to be sure of its spin."]}, "run_times": ["search over shapes, conformers and spins, with the learned potential OrbMol-v2, 3 runs (4 to 5 atoms): 20 to 23 s each on 4 vCPUs (AMD EPYC, Intel Xeon).", "ωB97X-D3(BJ) relaxations of a neutral species, with its vibrations, and its single points in four functionals and with spin–orbit coupling, and its ions at that structure, its Hartree–Fock orbitals and its dipole in small fields, in PySCF, 5 runs (1 to 5 atoms): 14 to 2,339 s each on 4 vCPUs (AMD EPYC).", "CCSD(T) in a quadruple-zeta basis, in PySCF, 18 runs (4 to 5 atoms): 407 to 3,403 s each on 16 vCPUs (AMD EPYC, Intel Xeon).", "search over the ions' shapes, conformers and spins, with the learned potential OrbMol-v2, 3 runs (4 to 5 atoms): 23 to 32 s each on 4 vCPUs (AMD EPYC, Intel Xeon).", "ωB97X-D3(BJ) relaxations of a cation, with its vibrations, and its single points in four functionals and with spin–orbit coupling, in PySCF, 5 runs (1 to 5 atoms): 10 to 1,553 s each on 4 vCPUs (AMD EPYC).", "ωB97X-D3(BJ) relaxations of an anion, with its vibrations, and its single points in four functionals and with spin–orbit coupling, in PySCF, 5 runs (1 to 5 atoms): 13 to 1,650 s each on 4 vCPUs (AMD EPYC).", "CCSD(T) in a quadruple-zeta basis, in PySCF, 6 runs (1 atoms): 6 to 10 s each on 4 vCPUs (AMD EPYC)."]}